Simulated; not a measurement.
{"formula": "Sr9Cu2Zn4O14", "space_group": "C2/m", "property": "point defect", "of": {"defect": "Fe on Zn's site", "site": ["Zn", "4i", 0.3899, 0, 0.7972]}, "method": {"name": "HSE06 supercell at one k-point, with the atoms held where r²SCAN left them after a search in PBEsol, and corrected for its size", "program": "VASP 6.6.1, with our DFT code for the band gap and the permittivities, and pydefect 0.10.1 for the correction", "known_error": "Twelve levels of V to Ni in five semiconductors, none an oxide or halide, lay 0.2 eV too near the valence band on average and up to 0.75."}, "notes": ["Where Fe has a partly filled d or f shell, its levels are less sure, since its structures and spins come from semilocal functionals, and a hybrid too can misplace such a shell.", "An electron that might trap itself beside it wasn't sought. Only the nearest neighbours are listed, so longer bonds may be left out.", "The remaining notes are on the crystal's structure and ground state.", "r²SCAN binds monovalent Cu in oxides too weakly against divalent Cu and the metal, by about 0.1 eV for each Cu atom in our test against measurement. So it makes Cu₂O unstable against CuO and Cu, though the real one is stable.", "r²SCAN puts Cu's and Ag's filled d levels too high, so such a compound's gap is typically 0.8 to 1.5 eV too narrow, and can close."], "caution": "Some of these results are doubtful; see the notes after them.", "structure": {"cell": {"a": 22.109, "b": 3.614, "c": 11.298, "beta": 98.62}, "sites": [["Sr", "2a", 0, 0, 0], ["Sr", "4i", 0.0096, 0, 0.3087], ["Sr", "4i", 0.1866, 0, 0.3977], ["Sr", "4i", 0.1862, 0, 0.7251], ["Sr", "4i", 0.1934, 0, 0.0703], ["Cu", "4i", 0.3933, 0, 0.1238], ["Zn", "4i", 0.3899, 0, 0.7972], ["Zn", "4i", 0.3975, 0, 0.4616], ["O", "4i", 0.0811, 0, 0.5906], ["O", "4i", 0.0936, 0, 0.1437], ["O", "4i", 0.2974, 0, 0.7689], ["O", "4i", 0.3033, 0, 0.4297], ["O", "4i", 0.3095, 0, 0.0986], ["O", "4i", 0.4114, 0, 0.6355], ["O", "4i", 0.4748, 0, 0.1497]], "relaxed_in": "r²SCAN", "starting_structure": "a measured one from the Crystallography Open Database"}, "values": {"host_band_gap_eV": 3.63, "stable_charges": [1, 0], "transition_levels": [{"charges": "+1/0", "above_valence_band_eV": 2.38, "below_conduction_band_eV": 1.25}]}, "ground_state": {"method": "r²SCAN", "program": "our DFT code", "energy_above_hull_meV_per_atom": 2, "magnetic_order": "none"}, "notes_on_the_results": {"notes": ["Charges from +2 to −2 were calculated, in a supercell of 87 atoms whose images lie 10.8 Å apart. There, at one mean-value k-point, away from Γ, VASP relaxed 27 defect structures with PBEsol, and then, with r²SCAN, the best at each charge that the defect held. A relaxation stops, often at its first step in the second functional, once it is predicted to gain under 4 meV more in the first or 8 meV in the second, and that gain is counted. One that runs out of steps may have up to 50 meV left. The size correction (after Kumagai and Oba) uses a static permittivity of 12.0 to 13.2 by axis. Of two sites it is on the one that is lowest at a charge of 0, by 0.20 eV in PBEsol. Its other charges were started only there, and on another site its levels may differ.", "VASP then ran HSE06 on two of the defect's structures and on the perfect cell, with the atoms held. Those are the states that were stable in r²SCAN or might become so, with any other spin that lay lowest in PBEsol but that neither of the two could hold, and the hybrid hasn't tested any other charge. The valence-band top is the perfect cell's highest level, moved by r²SCAN's step from its k-point to the true top, and the gap of 3.6 eV is HSE06's by our DFT code.", "As the Fermi level rises through the gap, the defect's charge goes from +1 to 0. (+1/0) lies 2.38 eV above the valence-band top and 1.25 eV below the conduction-band bottom. No negative state was found to be stable in the gap.", "Counting from the valence-band top, the study from r²SCAN's energies, in the same gap, has (+1/0) at 2.63 eV.", "At a charge of 0, with four unpaired electrons and 92% of the atoms' spin on one Fe, it has 4 O at 1.90 to 2.13 Å, where Zn had 4 O at 1.94 to 2.02 Å. At a charge of +1, with five unpaired electrons and 84% of the atoms' spin on one Fe, it has 4 O at 1.86 to 1.91 Å, where Zn had 4 O at 1.94 to 2.02 Å.", "HSE06 often makes so wide a gap too narrow, by a few tenths of an eV or, in the widest, by over 2 eV, so levels may lie further from one edge or both than is given, and one just inside the true gap may be missed."]}, "run_times": {"this_property": ["Our DFT code, r²SCAN single point (29 atoms, 40 k-points): 28 s on 4 vCPUs (AMD EPYC).", "Our DFT code, HSE06 single point with band energies (29 atoms, 40 k-points, bands at 2 k-points): 4.3 min on 32 vCPUs (AMD EPYC).", "Our DFT code, r²SCAN single point with band energies (29 atoms, 60 k-points, bands at 4 k-points): 11 s on 16 vCPUs (AMD EPYC).", "Our DFT code, r²SCAN DFPT Γ-point phonons, permittivity and Born charges with their ground state (29 atoms, 40 k-points, further k-points of its own for the field's response): 3.1 min on 16 vCPUs (AMD EPYC).", "pydefect, finite-size charge corrections, 26 runs: 2 to 4 s each on 4 vCPUs (AMD EPYC), summing to 63 s.", "Its runs, timed or not, include those on the perfect crystal, and the semilocal search for the defect's structures."]}}